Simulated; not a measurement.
{"formula": "KGeAs", "space_group": "P6_3mc", "property": "effective masses", "method": {"name": "r²SCAN+rVV10 without spin–orbit coupling or phonons, as the bare bands' conductivity masses, averaged over each edge's carriers at 300 K", "program": "The DFT code and BoltzTraP2 26.3.1", "known_error": "In our tests against HSE06 with spin–orbit coupling, r²SCAN's mean masses were 8% off for the electrons of 12 semiconductors and 13% off for the holes of nine, which were mostly too light."}, "notes": ["A carrier's mass is the harmonic mean over directions.", "The distance to the next band is the least at one k-point, among the states within 0.1 eV of the edge.", "Coordinates of k are in the reciprocal axes of the conventional cell."], "caution": "The crystal's structure or ground state is in some doubt; see the notes after the results.", "structure": {"cell": {"a": 3.873, "c": 12.36}, "sites": [["K", "2b", "1/3", "2/3", 0], ["Ge", "2a", 0, 0, 0.2078], ["As", "2b", "1/3", "2/3", 0.3046]], "relaxed_in": "r²SCAN+rVV10", "starting_structure": "a calculated one, made by putting other elements into a structure from the Materials Project or the Crystallography Open Database and relaxing it with the learned potential PET-OMat"}, "values": {"electron_mass_mₑ": 0.12, "electron_masses_by_direction_mₑ": {"in the ab plane": 0.11, "along c": 0.18}, "electron_density_of_states_mass_mₑ": 0.12, "effective_density_of_conduction_states_at_300_K_per_cm3": 1e+18, "conduction_bottom_at": "Γ", "distance_to_the_next_conduction_band_eV": 0.47, "hole_mass_mₑ": 0.37, "hole_masses_by_direction_mₑ": {"in the ab plane": 1.5, "along c": 0.15}, "hole_density_of_states_mass_mₑ": 1.2, "effective_density_of_valence_states_at_300_K_per_cm3": 3.2e+19, "valence_top_at": "near k = (0.05, 0, 0)", "distance_to_the_next_valence_band_eV": 0.8}, "ground_state": {"method": "r²SCAN+rVV10", "program": "dft", "energy_above_hull_meV_per_atom": 25, "magnetic_order": "none"}, "notes_on_the_results": {"notes": ["The remaining notes are on the crystal's structure and ground state.", "At its size, the gap in r²SCAN+rVV10 is typically 20 to 40% too narrow, by our tests, and can be under half the real one."]}, "run_times": {"this_property": ["r²SCAN+rVV10 single point with band energies, 4 runs (6 atoms, 192 k-points): from 8 s (bands at 1 k-point) to 21 s (bands at 116 k-points) on 4 vCPUs (Intel Xeon), summing to 64 s.", "r²SCAN+rVV10 single point with band energies, 3 runs (6 atoms, 192 k-points): from 9 s to 14 s (both of those: bands at 320 k-points) on 16 vCPUs (Intel Xeon), summing to 33 s.", "BoltzTraP2, band interpolation and Boltzmann transport (6 atoms, 3 bands, 428 irreducible k-points): 31 s on 4 vCPUs (AMD EPYC).", "Together these used 15 vCPU-minutes."]}}